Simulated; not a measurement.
{"formula": "CsRbV2Cl8", "space_group": "R-3", "property": "Bader charges", "method": {"name": "r²SCAN+U+rVV10 (U = 1 eV on V), with Bader's analysis of the density", "program": "our DFT code", "known_error": "In our tests on over 100 crystals, our DFT code's and VASP's mean charges of an element differed by 0.01 e in the median, and by about 0.3 e at most, in perchlorates, where our DFT code's match a calculation with all the electrons."}, "notes": ["A Bader charge is not an oxidation state: in a salt it's usually smaller, and in an alloy it also counts how the atoms share the space.", "Our own script averages the atoms' charges, and gives any maximum of the density on a bond between two like atoms of a non-metal or metalloid to those atoms.", "The remaining notes are on the crystal's structure and ground state.", "In our tests on five chlorides and bromides, the gap in r²SCAN with a U was up to 1.5 eV too narrow.", "r²SCAN+U+rVV10 can choose the wrong magnetic order, or give one to a crystal that really has none."], "caution": "The crystal's structure or ground state is in some doubt; see the notes after the results.", "values": {"mean_charges_e": {"Cs": 0.89, "Rb": 0.89, "V": 1.73, "Cl": -0.66}, "mean_basin_volumes_Å3": {"Cs": 38.1, "Rb": 29.9, "V": 11.0, "Cl": 35.9}}, "structure": {"cell": {"a": 6.861, "c": 27.826}, "sites": [["Cs", "3a", 0, 0, 0], ["Rb", "3b", 0, 0, 0.5], ["V", "6c", 0, 0, 0.2575], ["Cl", "6c", 0, 0, 0.3379], ["Cl", "18f", -0.0031, 0.4036, 0.4363]], "relaxed_in": "r²SCAN+U+rVV10 (U = 1 eV on V)", "starting_structure": "a calculated one from the Alexandria database"}, "ground_state": {"method": "r²SCAN+U+rVV10", "program": "our DFT code", "energy_above_hull_meV_per_atom": 96, "magnetic_order": "ferromagnetic", "kind_of_order_is_decided_in_this_method": false}, "notes_on_the_results": {"notes": ["The remaining notes are on the crystal's structure and ground state.", "The magnetic order is undecided, since the lowest states are too close to rank with confidence.", "The gap depends on the order: in r²SCAN+U+rVV10 and on the same k-points, another state, with opposed spins and no net moment, has a gap that is 0.12 eV wider."]}, "run_times": {"this_property": ["Our DFT code, r²SCAN+U+rVV10 single point with Bader charges (12 atoms, 108 k-points, spin-polarised): 35 s on 16 vCPUs (Intel Xeon)."]}}